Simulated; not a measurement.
{"property": "XPS core-level shifts at a defect", "host": "rutile GeO₂", "formula": "GeO2", "space_group": "P4_2/mnm", "defect": "Si on a site of Ge", "symbol": "Si_Ge(0)", "charge": 0, "series": ["Core-level shifts of the host's atoms around a guest on a site of Ge in rutile GeO₂"], "method": "Every value is calculated by DFT, and not measured, in the plane-wave PAW program VASP 6.6.1. The cell has 144 sites, on a lattice from r²SCAN in our DFT code, with one mean-value k-point, a cutoff of 410 eV, a finer grid for the density than usual and the PAW files Ge_d_GW, O and Si_GW. The start is the lowest state of this charge in an earlier search of many sites, shapes and spins, in r²SCAN and HSE06. Its relaxation is in the meta-GGA r²SCAN, as a closed shell. That state's bonds, charges and core levels are used to choose at most three atoms, within 5.5 Å of the defect. On that structure, r²SCAN, the screened hybrid HSE06 and the GGA PBEsol give each one's binding energy as the difference of two total energies (ΔSCF), without and with a whole core hole. Its electron leaves the cell, the valence electrons relax, and the atoms and the other core electrons are held. The hole has no spin, and there is no spin–orbit coupling. Such an energy holds a constant of the PAW file, so only its shift is given, from a reference in the same supercell. Our own code aligns each cell with the perfect one by its far atoms' core levels, and takes out the potential of a charged defect's images, as Kumagai and Oba's point charges (Phys. Rev. B 89, 195205) in the crystal's calculated static permittivity. Bader charges are from critic2, with the smooth valence density summed in the whole density's basins, so they can differ from all-electron ones. The warm-ups start from neutral atoms' density, which in a charged cell draws a harmless warning from VASP's mixer (BRMIX).", "definitions": "A positive shift is to a higher binding energy. It's that between two peaks of one sample, with one Fermi level, in the limit of few defects. A defect that moves the Fermi level also moves all the peaks together, which isn't counted. A charged defect's own potential is counted, with no screening by free carriers or by a nearby defect of the other sign. The initial-state part is from the Kohn–Sham core level in the ground state, and the screening part is the rest, which is negative where the electrons screen the hole better than at the reference. The final state is the one that an SCF with a closed shell reached, and there are no satellites, widths or intensities. Few atoms lie beside a dilute defect, so a shift doesn't show that its peak could be seen. A small v is a vacancy.", "lab_check": "This method missed its lab check, whose mark was a mean miss of 25%. On 36 shifts of a host's atom with one or two known bonds changed, r²SCAN's mean miss was 0.63 eV, or 56% of the measured shifts' mean size (59% in HSE06 and 52% in PBEsol). Of the 34 that were measured at 0.3 eV or more, it gave 33 the right sign and 1 almost no shift, but it gave the smaller shift of Si–H in silicon the wrong sign. All are lines of O, C, Si, Ge or As, so no metal's line was checked, and none was measured at a lone defect in a bulk crystal. They are of the same bond at a surface, at an interface or in a film, where its strain, screening and charge differ. Our shift was too large in 13 of the 14 where our defect was charged (mostly O–H), and too small in 15 of the 22 where it was neutral. On 6 shifts between two forms of a guest, mostly in heavily doped or implanted samples, r²SCAN's mean miss was 2.55 eV (89%), with every sign right. Most of that miss is from two shifts in SiO₂ between forms of opposite charge, which it made about 2.5 times too large.", "known_error": "In our tests in r²SCAN, a cell about twice as large moved 35 shifts at 16 charged defects by a mean 0.02 eV (1.5% of their mean size) and at most 0.08, and 12 shifts at 6 neutral ones by a mean 0.04 eV (6%) and at most 0.15, at a deep defect in silicon. A cutoff of 600 eV with harder PAW files for the light elements moved 20 shifts by a mean 0.01 eV (0.7%). Like atoms' core levels in the perfect cells differ by up to 0.04 eV, and mostly by under 0.01, so a shift of under 0.1 eV means little. Searching 61 defects again, with three times the random moves, found a lower state at 7 of their 183 stable charges (4%).", "notes": ["Si's own line isn't given, as this defect is the reference for Si's other forms in this crystal."], "lines": [{"line": "O 1s", "atom": "O6", "which": "the O whose bonds the defect changes most, or one of several such, which is on or near a site of its own, 1.8 Å from the nearest part of the defect", "neighbours_in_r²SCAN": "1 Si at 1.85 Å and 2 Ge at 1.90 Å", "Bader_charge_in_r²SCAN_e": -1.39, "against": "the line of O in the perfect crystal", "shift_eV": {"r²SCAN": -0.01, "HSE06": -0.02, "PBEsol": 0.0}, "agreement_between_methods": "The three methods agree that it's within 0.1 eV of zero. They span 0.02 eV.", "parts_in_r²SCAN_eV": {"initial_state": -0.1, "screening": 0.09}, "alignment_and_images_included_in_r²SCAN_eV": 0.02, "reference_sites_in_r²SCAN": [{"neighbours": "3 Ge at 1.88 to 1.91 Å", "Bader_charge_e": -1.29}]}, {"line": "Ge 2p", "atom": "Ge8", "which": "of the Ge at and around the defect, the one with the largest initial-state shift, which is on or near a site of its own, 2.8 Å from the nearest part of the defect", "neighbours_in_r²SCAN": "6 O at 1.89 to 1.90 Å", "Bader_charge_in_r²SCAN_e": 2.58, "against": "the line of Ge in the perfect crystal", "shift_eV": {"r²SCAN": 0.05, "HSE06": 0.05, "PBEsol": 0.05}, "agreement_between_methods": "The three methods agree that it's within 0.1 eV of zero. They span 0.00 eV.", "parts_in_r²SCAN_eV": {"initial_state": 0.05, "screening": 0.0}, "alignment_and_images_included_in_r²SCAN_eV": 0.02, "reference_sites_in_r²SCAN": [{"neighbours": "6 O at 1.88 to 1.91 Å", "Bader_charge_e": 2.58}]}], "structure_in_r²SCAN": {"shape": "One Si lies on a 6-fold site of Ge, with 6 O at 1.79 to 1.85 Å.", "largest_force_eV_per_Å": 0.02, "triplet_above_the_closed_shell_at_this_structure_and_k_point_eV": 3.27, "nearest_and_most_shifted_atoms": {"columns": "atom, x, y and z (Å from the defect's middle), Bader charge (e), and initial-state shift (eV; Ge 2p and O 1s) from its own site in the perfect crystal, or for one of the defect's own atoms from its reference", "rows": ["Si1 0.000 0.000 0.000 +3.25 –", "O2 0.831 -0.831 1.354 -1.41 -0.07", "O3 0.831 -0.831 -1.354 -1.41 -0.07", "O4 -0.831 0.831 -1.354 -1.41 -0.07", "O5 -0.831 0.831 1.354 -1.41 -0.07", "O6 1.305 1.305 0.000 -1.39 -0.10", "O7 -1.305 -1.305 0.000 -1.39 -0.10", "Ge8 0.000 0.000 -2.834 +2.58 +0.05", "Ge9 0.000 0.000 2.834 +2.58 +0.05", "O10 1.355 -3.074 0.000 -1.29 -0.01", "O11 3.074 -1.355 0.000 -1.29 -0.01", "O12 -3.074 1.355 0.000 -1.29 -0.01", "O13 -1.355 3.074 0.000 -1.29 -0.01", "Ge14 -2.189 -2.188 1.425 +2.58 +0.00", "Ge15 2.189 2.189 1.425 +2.58 +0.00", "Ge16 2.189 2.189 -1.425 +2.58 +0.00", "O17 3.552 -3.552 -1.435 -1.29 -0.06", "O18 -3.552 3.552 -1.435 -1.29 -0.06"]}, "primitive_cell_Å": ["0.0000 0.0000 2.8701", "4.4116 0.0000 0.0000", "0.0000 4.4116 0.0000"], "supercell_matrix": [[3, 0, 2], [-3, 2, 0], [-3, 0, 2]], "nearest_image_Å": 12.3}, "run_times": ["r²SCAN relaxation in VASP, with core levels and a triplet's single point (144 atoms): 933 s on 16 vCPUs (Intel Xeon).", "r²SCAN relaxation of the perfect cell in VASP, with core levels (144 atoms): 446 s on 16 vCPUs (AMD EPYC).", "r²SCAN single point in VASP, and its Bader charges in critic2, 2 runs (144 atoms): 403 to 471 s each on 16 vCPUs (AMD EPYC, Intel Xeon).", "r²SCAN single points without a core hole and with each, in VASP, from a semilocal warm-up, 3 runs (144 atoms): 334 to 740 s each on 16 vCPUs (AMD EPYC, Intel Xeon).", "HSE06 single point without a core hole, in VASP, from a semilocal warm-up, 2 runs (144 atoms): 1,291 to 1,397 s each on 16 vCPUs (AMD EPYC).", "HSE06 single point with a core hole, in VASP, from a semilocal warm-up, 4 runs (144 atoms): 765 to 1,726 s each on 16 vCPUs (AMD EPYC, Intel Xeon).", "PBEsol single points without a core hole and with each, in VASP, from a semilocal warm-up, 3 runs (144 atoms): 226 to 624 s each on 16 vCPUs (AMD EPYC).", "PBEsol single point without a core hole, in VASP, from a semilocal warm-up (144 atoms): 263 s on 16 vCPUs (AMD EPYC)."]}